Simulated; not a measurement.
{"formula": "Ca4Cu", "space_group": "C2/m", "property": "optical response and colour of a metal", "method": {"name": "r²SCAN", "program": "dft", "known_error": "In our tests on 21 metals, its reflectance near 633 nm missed the measured one by 4 percentage points in the median, but by 19 to 28 in copper, TiN and AuAl₂, and in an earlier test by 38 in VN."}, "notes": ["The spectrum is that of independent particles, without local fields or spin–orbit coupling. The free electrons' damping isn't calculated, but taken as 0.1 eV. The transitions between bands are smeared by 0.1 eV, and their lifetimes, which would smooth peaks and dips, are left out.", "A reflectance is a flat surface's at normal incidence, and the colour is that of its mirror reflection in daylight. They and ε are means over polarisations. The film is free-standing and has that mean ε, and the sunlight is AM1.5G. The sphere is far smaller than the wavelength, and a value for a range is a mean over photon energy.", "r²SCAN puts the filled d bands of Cu too high, so any transitions from them begin too low, in a true metal by some tenths of an eV.", "The lowest plasmon is taken as the first energy at which ε₁ rises through zero with an ε₂ under 2, or under 5 if that zero is sharp. The strongest peak of energy loss can lie far higher. Over 8 eV ε₁ often grazes zero, so the plasmon can be many eV wide, and another zero could have counted. Its energy hasn't been tested against measurement."], "values": {"unscreened_plasma_energy_of_free_electrons_eV": 3.15, "least_unscreened_plasma_energy_over_polarisations_eV": 2.98, "polarisation_of_plasmon_and_onset": "in the direction in which the crystal conducts best", "lowest_plasmon_eV": 8.9, "interband_onset_eV": null, "reflectance_percent": {"450 nm": 60, "550 nm": 74, "633 nm": 78, "650 nm": 78}, "permittivity_at_633_nm": {"ε1": -9.0, "ε2": 4.1}, "interband_ε2": {"0.5 eV": 89, "0.75 eV": 44, "1 eV": 24, "1.25 eV": 12, "1.5 eV": 7.5, "2 eV": 3.8, "3 eV": 2.0, "5 eV": 2.3}, "plasmonic_quality_−ε1/ε2_at_633_nm": 2.2, "colour_CIELAB": {"L*": 89, "a*": -2, "b*": 11, "C*": 11}, "sunlight_absorbed_by_an_opaque_piece_percent": 25, "daylight_through_a_10_nm_film_percent": 64, "width_of_hyperbolic_range_eV": 0.0, "absorption_of_a_small_sphere_in_water_um2_per_um3": {"400 to 700 nm": 73, "700 to 1350 nm": 4.6}, "mean_interband_ε2_from_800_to_2500_nm": 30}, "structure": {"cell": {"a": 15.959, "b": 6.444, "c": 7.35, "beta": 112.25}, "sites": [["Ca", "4i", 0.0687, 0, 0.3566], ["Ca", "4i", 0.1625, 0, 0.9927], ["Ca", "4i", 0.3215, 0, 0.6913], ["Ca", "4i", 0.4138, 0, 0.2598], ["Cu", "4g", 0, 0.3075, 0]], "relaxed_in": "r²SCAN", "starting_structure": "a calculated one from the Alexandria database"}, "ground_state": {"method": "r²SCAN", "program": "dft", "energy_above_hull_meV_per_atom": 48, "magnetic_order": "none"}, "notes_on_the_results": {"notes": ["The free electrons' plasma energy is 3.15 eV (3.3 nearly perpendicular to the ab plane, 3.1 along b and 3.0 at 6° from a). The plasmon is given for light polarised in the direction in which the crystal conducts best. That polarisation's ε₁ first rises through zero at 5.19 eV, but with an ε₂ of 2.4 that is too damped to count as a plasmon. With such a loss a zero counts only if its width is under a fifth of its energy, and this one's width is 3.78 eV. The lowest zero that is sharp, or has little loss, is the plasmon at 8.90 eV.", "Up to 8 eV, the mean ε₂ of the transitions between bands has a local peak of 3.2 at 5.7 eV. For light polarised in the direction in which the crystal conducts best, the ε₂ of the transitions between bands is already over 1 at 0.3 eV, the lowest energy that is looked at, so no onset is given. A clear window, in which it stays under 1 just above the plasmon, is looked for only where the plasmon lies under 5 eV.", "At 633 nm, depending on the polarisation, the reflectance runs from 77 to 80%, a contrast of 3 points.", "Between 0.5 and 5 eV, a small sphere of it in water absorbs with its most prominent peak at 2.73 eV, where its cross-section for each volume is 128 μm² per μm³ and ε is −3.1 + 2.0i for the polarisation that absorbs most. The sphere's plasmon needs ε₁ near −3.5 and a small ε₂.", "From 4.20 eV to 5.61 eV, ε₁ is negative for one polarisation and positive for another. But to count as hyperbolic it has to be larger in size than ε₂ in both, and no such range is 0.05 eV wide. Within that stretch it comes nearest at 4.80 eV, where ε is −0.67 + 2.3i at 32° from a and 0.61 + 2.3i along b."]}, "run_times": {"this_property": ["r²SCAN single point with independent-particle optics (10 atoms, 200 k-points, 100-point k-mesh for the optics, 194 bands, k·p interpolation between the k-points): 34 s on 16 vCPUs (AMD EPYC)."]}}